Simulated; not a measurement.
{"step": "Ti(CH3)Cl3* → TiCl3* + CH3*", "covered_by": "CH3CH(CH2)CH3*, 5 in the cell, or 3.7 a nm²", "abbreviations": {"CH3CH(CH2)CH3": "isobutyl, C4H9"}, "face": "γ-TiAl(110)", "about": "Part of a network of reactions for the thermal atomic layer deposition of TiAl on itself. The slab was cut from the crystal at rev-vdW-DF2's lattice (a = 2.808, c = 4.064 Å), and is 8.4 Å thick, with its lowest 57% of atoms held and Al outermost. Its indices are those of the usual four-atom cell, whose a is √2 times that one. In rev-vdW-DF2 it had the lowest surface energy, by only 1 to 3%, of 8 endings of 5 low-index faces that aren't polar, each in its smallest cell, at chemical potentials midway between those of the film's equilibria with its two neighbouring solids. In rev-vdW-DF2's tests of this slab with Cl, CO and an adatom, a finer k-mesh than the energies' moved an energy of adsorption by up to 0.02 eV (1.3%), a wider cell (where the site was the same) by 0.02 eV (1.4%), and more held layers by 0.09 eV (6.0%), where the percentages are of those energies' mean size. The film is taken to be this form of the crystal, though it may grow in another, or be amorphous. The clean slab has no moment in rev-vdW-DF2, but r²SCAN+rVV10 has a magnetic state that is 5 meV an atom lower, which isn't used.", "method": "Plane-wave PAW DFT in our DFT code. rev-vdW-DF2 made the structures and vibrations, from starts that learned potentials proposed, and r²SCAN+rVV10, optB88-vdW and RPBE are single points on those structures. optB88-vdW is close kin to rev-vdW-DF2, so their agreement shows little. RPBE has no dispersion, so it binds large fragments too weakly, to the slab and to each other. A star marks what is adsorbed. Energies are electronic, with no zero-point energy unless they say so. PET-MAD ran with D3 dispersion. The slab is Al48Ti36, with its lowest 48 atoms held, in a cell of 1.37 nm² by 27.5 Å, with a dipole correction. Its k-mesh is 2×2 shifted for structures and 3×3 for energies, which are extrapolated from a Gaussian smearing of 0.2 eV. Each energy had a search for lower electronic states. rev-vdW-DF2's also tested for a magnet, and the other methods have spin only where it found one. In a bond or a structure the slab's atoms are marked (s) and the layer's (l), and z is from the slab's highest atom under the layer alone. Atoms count as bonded within 1.22 times the sum of their covalent radii plus 0.1 Å, and hollows of different stacking aren't told apart. Wavenumbers are with the slab held still, so by the reduced mass the stretch of a bond to one of its atoms is too low, by up to about half where that atom is much the lighter. The layer is held still too, so the stretch of a heavy atom's bond to one of its light atoms can be several times too low. The layer's copies are spectators, and whatever the equation names is added to them. Every structure has that same count, which stay whole on the slab but are arranged anew, and its energy is taken against the layer alone, as its own search arranged it, which needn't be the lowest way. What is added can squeeze the spectators into the rest of a small cell, which can cost more than on a wide face at this coverage. Only a metal atom that is added, bare or in a complex, may bond to spectators, and not if one of its ligands is their like. Any other bond to one counts as another species, and so as another step. Whether such a layer would form, or last at a process's temperature, isn't tested here. Each reactant and product is at its lowest found, in a cell of its own with the whole layer. But Ti(CH3)Cl3* was sought by landing the free molecule, so a lower form may lie behind a barrier. A path may pass through such a form, and the values still count from the given one.", "the_layer_alone_in_rev-vdW-DF2": {"copies_by_their_bonds": {"C to 1 Al": 4, "C to 1 Al; C to 1 Al and 2 Ti; H to 1 Ti (×2)": 1}, "it_rebuilds_the_face": "It moves atoms of the slab by up to about 1.4 Å."}, "search": "The learned potential PET-MAD began 18 scans and 40 guesses with the bonds half made, tried tops in 112 further arrangements of the spectators, and refined the lowest. DFT tried 3 of its lowest paths, and a lower one may exist. Moves between sites, of the spectators too, are taken to be faster than the step.", "known_errors": ["Against 15 barriers of small molecules on Ru, Rh, Ir and NiAl, derived from measurements (three are those of functionals that match molecular beams, one of them RPBE), the mean absolute error was 0.41 eV (46% of the mean size) in rev-vdW-DF2, 0.50 (55%) in r²SCAN+rVV10, 0.35 (39%) in optB88-vdW and 0.16 (18%) in RPBE. On average rev-vdW-DF2 put the 7 from the gas 0.56 eV (77%) too low, the 5 splittings on the surface 0.29 eV (31%) too low and the 3 recombinations 0.28 eV (22%) too high. In rev-vdW-DF2, 29 differences between them of over 0.2 eV (0.87 on average) were 58% off, and 86% had the right sign. So rev-vdW-DF2 missed our pass mark (0.2 eV and 25%, with differences under 50% off and 85% right in sign). RPBE met it. Trends between faces are barely tested. No measured case had a halogen, a precursor or a large ligand, or was on Mo or a silicide.", "In all 26 whole reactions that were checked against tabulated enthalpies (of metal halides, carbonyls and RuO₄), all four methods put the way from the gaseous precursor to the film too far uphill, by a mean 1.6 to 1.9 eV a molecule (47% to 57% of the mean size). Their spread doesn't show this error, and how it's shared among the steps is unknown.", "That check is of clean faces. Among spectators only two values were checked, water's binding among O on Ru and CO's barrier to burning among O on Rh (with 0.44 of a layer, against the measured 0.5), and the mean absolute error was 0.18 eV (20% of the mean size) in rev-vdW-DF2, 0.33 (37%) in r²SCAN+rVV10, 0.18 (21%) in optB88-vdW and 0.27 (30%) in RPBE. These are too few for a pass.", "A lower arrangement may exist. A fragment that is no step's reactant has seldom had such a start.", "Of 161 random states and tops on covered faces, a search twice as long from another seed found one lower by over 0.1 eV for 29 (18%), by 1.12 eV at most, and only a higher one for 25. It found one for 1 of the 2 that had none.", "In 14 random cases with no spin in the narrower cells, VASP's r²SCAN+rVV10 gave the saddles' heights over their two ends within 0.008 eV of this program's on average (1.0% of their mean size), and 0.04 eV at worst."], "outcome": "The top is a saddle that was converged on DFT's forces, with a negative curvature along its mode. DFT relaxations from its two sides gave the structures before and after it. Those could stop at 0.05 eV/Å, so either may be a shelf and no true minimum.", "top_above_the_reactants_eV": {"covered": {"rev-vdW-DF2": 0.66, "r²SCAN+rVV10": 0.73, "optB88-vdW": 0.64, "RPBE": 0.61, "range": "0.12 eV, 18% of their mean size (0.09 eV without RPBE)"}, "clean": {"rev-vdW-DF2": 0.7, "r²SCAN+rVV10": 0.76, "optB88-vdW": 0.71, "RPBE": 0.66}}, "top_above_the_free_molecule_eV": {"covered": {"rev-vdW-DF2": 0.24, "r²SCAN+rVV10": 0.15, "optB88-vdW": 0.07, "RPBE": 2.64, "range": "2.57 eV, 332% of their mean size (0.17 eV without RPBE)", "signs": "agree"}, "clean": {"rev-vdW-DF2": -1.66, "r²SCAN+rVV10": -1.74, "optB88-vdW": -1.67, "RPBE": -0.48}}, "rise_of_the_top_from_the_clean_face_eV": {"rev-vdW-DF2": 1.9, "r²SCAN+rVV10": 1.9, "optB88-vdW": 1.74, "RPBE": 3.12, "range": "1.38 eV, 64% of their mean size (0.16 eV without RPBE)", "signs": "agree"}, "rates": {"about": "By transition-state theory, at kT/h over the highest in free energy of the top and the two sides, with no tunnelling, diffusion or count of equivalent paths. Where two fragments meet, a constant is per site, and is to be multiplied by both coverages. The adsorbate's atoms vibrate harmonically on a rigid slab, with imaginary modes and those under 50 cm⁻¹ raised to that, which understates the entropy of what is loosely bound. They leave out the layer's own vibrations and the entropy of its arrangements. The products apart have no energy here, so no rise to them is counted.", "°C": [200, 300, 400], "forward": {"rev-vdW-DF2_zero_point_change_to_the_top_eV": -0.02, "rev-vdW-DF2_prefactor_over_the_top_at_300_°C_per_s": "1.9e+13", "log10_rate_constant_per_s": {"rev-vdW-DF2": [6.4, 7.6, 8.5], "r²SCAN+rVV10": [5.6, 7.0, 8.0], "optB88-vdW": [6.6, 7.8, 8.6], "RPBE": [6.9, 8.1, 8.9], "range": [1.3, 1.1, 0.9], "range_without_RPBE": [1.0, 0.8, 0.6]}}, "from_the_gas": {"about": "Of an ideal gas that is trapped at every collision, and then either leaves or takes this step, on 15 sites a nm². It assumes a free way to where the path begins, which may be a ready hole in the layer, so the real chance may be orders of magnitude lower.", "collisions_per_site_and_s_at_10_Pa": [6200.0, 5600.0, 5200.0], "log10_chance_per_collision_if_the_way_in_is_free": {"rev-vdW-DF2": [-9.9, -9.2, -8.7], "r²SCAN+rVV10": [-9.0, -8.5, -8.1], "optB88-vdW": [-8.1, -7.7, -7.4], "RPBE": [-35.5, -30.4, -26.8], "range": [27.4, 22.7, 19.4], "range_without_RPBE": [1.8, 1.5, 1.3]}}}, "in_rev-vdW-DF2": {"apart": {"Ti(CH3)Cl3*": "Ti to 4 Al and 1 Ti; C to 1 Al; Cl to 1 Al (×3)"}, "along_the_path": {"before": {"eV_against_the_top_on_the_structures_mesh": -0.45, "parting_Ti1–C2_Å": 2.33, "bonded": "Ti to 4 Al and 1 Ti; C to 1 Al; Cl to 1 Al (×3)"}, "top": {"eV_against_the_top_on_the_structures_mesh": 0.0, "parting_Ti1–C2_Å": 3.62, "bonded": "Ti to 4 Al and 1 Ti; C to 1 Al; Cl to 1 Al (×2)"}, "after": {"eV_against_the_top_on_the_structures_mesh": -1.01, "parting_Ti1–C2_Å": 4.33, "bonded": "Ti to 4 Al and 1 Ti; C to 1 Al and 2 Ti; H to 1 Ti (×2); Cl to 1 Al (×2)"}}, "at_the_top": {"bonds_to_the_slab_Å": {"Ti1–Ti(s)": [2.74], "Ti1–Al(s)": [2.88, 2.93, 2.98, 3.0], "C2–Al(s)": [2.03], "Cl7–Al(s)": [2.4], "Cl8–Al(s)": [2.38]}, "own_bonds_Å": {"C2–H3": 1.1, "C2–H4": 1.1, "C2–H5": 1.1, "Ti1–Cl6": 2.23, "Ti1–Cl7": 2.32, "Ti1–Cl8": 2.34}, "bader_charge_e": -1.39, "bader_charges_e": {"Ti1": 1.27, "C2": -0.67, "H3": 0.02, "H4": -0.0, "H5": -0.01, "Cl6": -0.57, "Cl7": -0.71, "Cl8": -0.73}, "work_function_eV": {"the_layer_alone": 4.2, "with_it": 4.69}, "wavenumbers_cm-1": "70 81 87 109 115 131 156 165 177 195 228 325 337 349 408 458 584 666 1122 1370 1377 2930 3023 3026", "to_the_nearest_spectators_Å": ["H5–H(l) 1.92", "Cl6–H(l) 2.51", "Cl8–H(l) 2.57"], "structure_Å": "Ti1 0.00 0.00 0.76; C2 3.14 -1.77 1.01; H3 2.46 -1.82 1.87; H4 3.82 -0.91 1.14; H5 3.74 -2.69 0.99; Cl6 -0.38 -1.67 2.19; Cl7 1.90 1.00 1.64; Cl8 -1.60 1.46 1.64; Ti(s) 0.02 -0.09 -1.97; Al(s) 2.11 -1.48 -0.71; Al(s) -2.09 -1.48 -0.79; Al(s) 2.17 1.30 -0.72; Al(s) -2.13 1.30 -0.67; H(l) 5.17 -3.81 1.63; H(l) 1.23 -3.53 1.68; H(l) -4.05 1.12 2.34"}}, "notes": ["In RPBE the reactant lies above the free molecule at this structure, so barriers and rates from that state mean little there."], "doubts": ["The barrier to getting through the layer from the gas has no estimate here, and may be what limits this step.", "Some of these results are doubtful; see the notes after them."], "notes_on_the_results": {"doubts": ["On a rigid slab the saddle has no imaginary mode, so its lowest one is left out of the rates."]}, "run_times": ["a search for a fragment's layers with the learned potential PET-MAD (214 atoms): 9,742 s on 16 vCPUs (AMD EPYC).", "anneals by molecular dynamics, and relaxations with a learned potential, and not DFT (149 atoms): 112 s on one shared H100.", "relaxations with a learned potential, and not DFT (149 atoms): 2 s on one shared H100.", "rev-vdW-DF2 relaxation of a slab in our DFT code, 5 runs (149 atoms): 133 to 330 s each on 16 vCPUs (AMD EPYC).", "rev-vdW-DF2 single point on a slab in our DFT code, with a search for lower electronic states, 3 runs (149 to 157 atoms): 248 to 1,102 s each on 16 vCPUs (AMD EPYC, Intel Xeon).", "a search for a fragment's poses with the learned potential PET-MAD (92 atoms): 930 s on 16 vCPUs (AMD EPYC).", "a search for a step's saddles with the learned potential PET-MAD, 2 runs (92 to 157 atoms): 1,466 to 4,691 s each on 16 vCPUs (AMD EPYC).", "a search for a fragment's poses among spectators with the learned potential PET-MAD (157 atoms): 4,850 s on 16 vCPUs (AMD EPYC).", "rev-vdW-DF2 search for a saddle and its ends in our DFT code, with the learned potential PET-MAD choosing the steps (157 atoms): 1,938 s on 16 vCPUs (AMD EPYC).", "r²SCAN+rVV10 single point on a slab in our DFT code, with a search for lower electronic states, 2 runs (149 to 157 atoms): 266 to 455 s each on 16 vCPUs (AMD EPYC, Intel Xeon).", "optB88-vdW single point on a slab in our DFT code, with a search for lower electronic states, 2 runs (149 to 157 atoms): 77 to 78 s each on 16 vCPUs (AMD EPYC).", "RPBE single point on a slab in our DFT code, with a search for lower electronic states, 2 runs (149 to 157 atoms): 49 to 63 s each on 16 vCPUs (AMD EPYC).", "rev-vdW-DF2 force constants of an adsorbate by finite differences in our DFT code, 2 runs (157 atoms): 462 to 522 s each on 16 vCPUs (AMD EPYC)."]}